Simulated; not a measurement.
{"formula": "Ti3CrIn2C2", "space_group": "P3m1", "property": "magnetic ground state among collinear orders", "method": {"name": "r²SCAN", "program": "dft", "known_error": "On metals of V to Ni other than oxides and halides in our tests, it told rightly whether a magnet has a net moment or is an antiferromagnet in 82 of 96, made strong magnets' net moments 14% too large on average, and gave moments to 13 of 22 that have no magnetic order. Its competing phases and elements may have used any of our builds. Put on one zero, their energies agreed within 0.13 meV per atom in nine of ten, but about one magnetic run in fifty ended in another state."}, "notes": ["The moments are spins alone, and a site's is that within a sphere whose radius is about 0.4 of its atom's shortest bond.", "A label such as Ti1 counts that element's sites, in the structure's order.", "The polarisation is averaged over about 0.1 eV.", "Moments that are too large can reverse the polarisation's sign, as they do in iron.", "r²SCAN puts the magnetic metals Cr, Fe and Co too low in energy beside many of their compounds, so one that has been made can seem unstable, most of all where that element is among its competing phases.", "In our tests r²SCAN made most magnetic metals' net moments too large, a few by over half. A weak moment can be several times too large, and even a large one may not be real."], "caution": "Some of these results are doubtful; see the notes after them.", "values": {"magnetic_order": "ferromagnetic", "kind_of_order_is_decided_in_this_method": false, "net_moment_μB_per_formula_unit": 1.93, "magnetisation_T": 0.19, "site_moments_μB": {"Ti1": -0.17, "Ti3": -0.03, "Cr": 2.01, "In1": -0.03, "C2": -0.1}, "spin_polarisation_at_fermi_level_percent": 6, "list_of_orders": [{"order": "spins opposed in none of the Cr–Cr pairs at 3.12 Å, none at 5.40 Å and all at 13.91 Å", "energy_meV_per_magnetic_atom": -0.8}, {"order": "parallel spins", "energy_meV_per_magnetic_atom": 0}, {"order": "spins opposed in none of the Cr–Cr pairs at 3.12 Å, none at 5.40 Å and half at 13.91 Å", "energy_meV_per_magnetic_atom": 0.3}, {"order": "spins opposed in 1/3 of the Cr–Cr pairs at 3.12 Å, 2/3 at 5.40 Å and none at 13.91 Å", "energy_meV_per_magnetic_atom": 77}]}, "structure": {"cell": {"a": 3.117, "c": 13.912}, "sites": [["Ti", "1a", 0, 0, 0], ["Ti", "1a", 0, 0, 0.3483], ["Ti", "1b", "1/3", "2/3", 0.5084], ["Cr", "1b", "1/3", "2/3", 0.8507], ["In", "1a", 0, 0, 0.6832], ["In", "1b", "1/3", "2/3", 0.174], ["C", "1c", "2/3", "1/3", 0.4282], ["C", "1c", "2/3", "1/3", 0.9176]], "relaxed_in": "r²SCAN", "starting_structure": "a calculated one from the Open Quantum Materials Database"}, "ground_state": {"method": "r²SCAN", "program": "dft", "energy_above_hull_meV_per_atom": 70}, "notes_on_the_results": {"notes": ["By their coarse meshes of k-points, the list's energies can be several meV off.", "The magnetic order is undecided, since the lowest states are too close to rank with confidence. One of them has opposed spins and no net moment, and the values are for another.", "This is the lowest state found from 11 collinear starts. The list's distances and energies, per Cr, are from rougher runs with fewer k-points, on the structure relaxed from parallel spins. With the full k-points, and relaxed only where that promised a gain, the best other state lies 0.5 meV per Cr higher. The list leaves out further states, from +96 up."]}}